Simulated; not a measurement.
{"material": "amorphous Ge₁₉As₁₇Se₆₄", "nominal_atomic_percent": {"As": 17.0, "Ge": 19.0, "Se": 64.0}, "how_its_cells_were_made": "A learned potential (a NEP) cooled 6 melts of about 100 atoms (starting temperature 1200 K) at 0.7 K/ps, under 0.3 GPa, and another, PET-MAD, annealed them. VASP, in r²SCAN+rVV10 without spin, then relaxed each glass's atoms and volume at 0 K. The melts were cooled under a load, which was chosen to bring six trial glasses near their measured densities. So fast a quench leaves more disorder than a real glass has, and the composition may really crystallise or unmix.", "cell": "Number 6 of 6. One cell's values scatter about the glass's.", "atoms_in_the_cell": {"As": 18, "Ge": 19, "Se": 65}, "structure": {"method": "A learned potential's quench, last relaxed in r²SCAN+rVV10 by our DFT code.", "cubic_cell_side_angstrom": 14.593, "positions_angstrom": {"As": [[7.61, 10.43, 2.7], [1.64, 8.13, 5.35], [2.77, 12.9, 8.41], [0.07, 8.94, 3.55], [4.18, 2.21, 13.42], [10.02, 11.01, 10.52], [3.84, 3.23, 7.4], [1.96, 9.9, 2.19], [1.74, 10.04, 14.27], [12.1, 0.56, 5.27], [4.69, 4.25, 10.7], [14.46, 13.82, 1.99], [0.9, 1.66, 14.12], [6.01, 3.7, 14.18], [12.22, 8.11, 12.66], [10.2, 5.94, 10.49], [1.49, 8.2, 11.11], [14.01, 10.94, 14.12]], "Ge": [[7.14, 9.62, 8.96], [0.48, 11.12, 6.53], [7.36, 6.6, 8.91], [12.75, 5.49, 4.87], [10.62, 12.16, 3.22], [5.22, 0.36, 6.1], [7.12, 5.7, 2.4], [9.88, 3.73, 3.62], [1.2, 4.83, 6.63], [13.82, 1.02, 10.72], [9.47, 3.99, 0.09], [10.86, 9.89, 0.79], [5.02, 8.73, 1.67], [7.03, 12.84, 4.74], [14.19, 7.91, 6.8], [11.14, 14.25, 8.63], [2.79, 0.35, 2.01], [11.15, 3.04, 12.22], [4.31, 9.86, 11.08]], "Se": [[8.83, 2.81, 12.73], [5.46, 11.21, 9.45], [1.81, 13.42, 0.49], [5.17, 4.53, 1.71], [1.35, 14.54, 3.83], [11.81, 4.81, 2.84], [5.16, 0.13, 1.86], [3.44, 5.56, 6.72], [5.61, 10.42, 13.03], [11.59, 4.0, 10.13], [9.14, 2.37, 1.83], [7.74, 13.86, 9.84], [1.42, 7.79, 13.5], [9.11, 10.76, 8.3], [10.07, 9.21, 2.85], [7.47, 8.1, 10.77], [7.58, 14.59, 6.23], [11.9, 12.41, 9.89], [12.95, 1.19, 8.51], [13.93, 11.06, 4.42], [13.13, 9.17, 0.84], [1.49, 2.59, 7.29], [14.28, 5.88, 8.13], [0.46, 5.18, 4.39], [8.15, 12.95, 2.62], [11.73, 7.78, 10.29], [0.24, 13.46, 11.17], [10.86, 13.45, 6.38], [10.02, 8.96, 13.36], [8.62, 6.14, 0.62], [4.65, 13.12, 4.72], [0.19, 3.69, 12.97], [9.57, 6.15, 8.18], [8.55, 12.62, 11.62], [2.45, 13.92, 10.66], [8.13, 5.02, 4.47], [4.69, 2.5, 5.25], [13.66, 1.32, 1.04], [0.64, 13.33, 7.38], [12.14, 0.91, 12.35], [12.16, 4.05, 6.69], [10.47, 2.59, 5.74], [5.06, 11.0, 2.15], [2.41, 2.59, 1.2], [11.71, 4.46, 14.05], [9.35, 0.97, 9.48], [6.46, 7.77, 3.34], [13.36, 10.11, 11.92], [5.42, 2.03, 11.29], [13.79, 9.83, 8.1], [3.84, 7.64, 10.52], [4.14, 0.32, 8.22], [2.95, 7.71, 2.12], [5.06, 0.05, 14.11], [6.37, 8.06, 7.33], [10.84, 12.24, 0.73], [12.19, 7.68, 5.49], [2.58, 10.09, 6.32], [2.01, 10.55, 10.99], [6.74, 4.38, 9.37], [5.09, 5.43, 12.76], [6.09, 8.42, 14.12], [7.6, 10.6, 5.15], [0.8, 2.84, 10.87], [11.58, 0.03, 3.09]]}}, "density": {"method": "The volume that VASP's r²SCAN+rVV10 gave after the learned potential's quench.", "known_error": "It was about 4% under the measured density in 32 chalcogenide glasses and films.", "g_per_cm3": 4.2}, "thermal_conductivity": {"method": "Calculated by the harmonic theory of Allen and Feldman, in r²SCAN+rVV10 without spin, by our plane-wave PAW DFT code. That relaxed the cell's atoms again at its volume, to 0.003 eV/Å, and found its force constants by perturbation theory, at 300 eV and Γ. They were interpolated to 4×4×4 wavevectors, with the long-ranged forces of the Born charges. A mode's diffusivity sums its couplings to the others by the heat flux, and we gave that sum's delta function a Gaussian's standard deviation of 0.39 meV, which is four spacings of the lower half of the modes. The modes have Bose–Einstein statistics, and the structure is frozen at every temperature. Anharmonicity, the long free paths of sound waves, any electrons' heat and a film's interfaces are left out.", "known_error": "It usually reads low, and it failed its check on changes. For about 35 chalcogenide glasses and films at room temperature, it gave a median of about 0.75 of the measured value, and 0.6 to 1.15 for eight in ten. Most bulk selenides read about 0.7, as did Ge₂Sb₂Te₅, the best-measured film, while one laboratory's films and two Te-rich glasses mostly read high. It followed the changes among bulk Ge–Ga–Se glasses, but among like tellurides it did worse than assuming none. Other temperatures are unchecked, and many such glasses soften or crystallise below 600 K.", "at_300_k_w_per_m_k": 0.128, "along_x_y_and_z_at_300_k_w_per_m_k": [0.144, 0.128, 0.113], "by_temperature_w_per_m_k": {"100 K": 0.115, "150 K": 0.122, "200 K": 0.126, "250 K": 0.127, "300 K": 0.128, "400 K": 0.129, "500 K": 0.13, "600 K": 0.13}}, "dielectric_response": {"method": "Perturbation theory in r²SCAN+rVV10 by our DFT code, on one shifted k-point, with the ions' part from the harmonic modes at Γ. One soft mode can dominate that part in a cell.", "known_error": "These weren't checked against measurements, and defect levels in a quenched cell's gap can inflate them. In 99 chalcogenide cells the electronic constant was a median 6% above that of a method in VASP, and the static one 9%.", "electronic_dielectric_constant": 6.77, "static_dielectric_constant": 10.9, "mean_born_charges_e": {"As": 1.51, "Ge": 2.37, "Se": -1.11}}, "run_times": ["r²SCAN+rVV10 relaxation, perturbation theory with a field and Allen–Feldman sums in our DFT code (102 atoms): 1,117 s on 16 vCPUs (AMD EPYC)."]}